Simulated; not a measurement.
{"material": "amorphous Sn₇₂In₁₉Zn₉ oxide", "family": "amorphous oxide semiconductors", "design": {"base": "Sn", "second": "Zn", "second_percent": 9, "third": "In", "third_percent": 19, "fourth": null, "fourth_percent": 0}, "nominal_atomic_percent": {"In": 6.75, "O": 64.48, "Sn": 25.58, "Zn": 3.2}, "method": "The learned potential PET-MAD-S 1.6 cooled 6 melts of about 100 atoms (starting temperature 3200 to 3500 K) at 71 to 220 K/ps, with its pressure corrected to DFT's, to 45% of their starting temperature, and then to 300 K in a few ps. r²SCAN+rVV10 then relaxed each glass's atoms and volume at 0 K. Springs kept the hot anions from pairing. So fast a quench leaves more disorder than a real glass has, and the composition may really crystallise or unmix. VASP then calculated the cells in r²SCAN+rVV10 at one k-point, without spin. A cell counts as relaxed if no force is over 0.15 eV/Å. A learned potential proposes how the ions follow a strain or a field, and directions in which it slides are pinned. That can leave one cell's modulus a fifth too high. The moduli are Voigt's averages, an upper bound. Neighbours are counted within 1.32 times the cation's usual distance to its three nearest anions, and their means are over the cations. The mean bond length averages each kind of bond's median. The formation energy is from the elements' crystals and molecules, whose runs had their own cutoff and k-meshes, with no correction. The electrons' responses are plain r²SCAN's. ε∞ is from our DFT code, by perturbation theory on a 3×3×3 mesh, with the cells as VASP had relaxed them. The ions' part of κ is VASP's, with Born charges from a finite field at one k-point. The spectrum is VASP's, of independent electrons on a 3×3×3 mesh, with the empty bands raised by HSE06's shift. Tauc's line is fitted where α is 30,000 to 200,000 per cm, and no gap is given where it ends well below the cells' lowest transitions. The index is at 633 nm, from our DFT code's ε∞, with that spectrum's dispersion.", "check_against_measurements": {"summary": "Against measurements on dense films and bulk glasses of oxides and oxynitrides, this method's mean error, and its root-mean-square error in a change, were: density 1% low and 5% (45 cases); Young's modulus 18% low and 21% (29 cases); index 1% high and 3% (34 cases); dielectric constant κ 3% low and 37% (76 cases); Tauc gap 13% low and 23% (31 cases, and 1 with no value). Over amorphous materials of all sorts, they were 1% high and 2% for 50 bond lengths, and 1% high and 13% for 53 coordination numbers. No formation energy or thermal conductivity was compared. Those cases had ε∞ from VASP's finite field at one k-point, so the index and κ with our DFT code's ε∞ haven't been compared with measurements.", "properties": {"density": {"bar": "met", "least_change_taken_as_resolved": "12%"}, "Young's modulus": {"bar": "missed, with an error in a change of 21% (23% among films), against a bar of 11% and 64% for predicting no change", "least_change_taken_as_resolved": "26%"}, "refractive index": {"bar": "missed, with an error in a change of 4.1% among films, against a bar of 3.5% and 19% for predicting no change", "least_change_taken_as_resolved": "7%"}, "dielectric constant κ": {"bar": "missed, with an error in a change of 37% (45% among films), against a bar of 15% and 90% for predicting no change", "least_change_taken_as_resolved": "57%"}, "mean bond length": {"bar": "missed, with an error in a change of 2.7% among films, against a bar of 2% and 22% for predicting no change", "least_change_taken_as_resolved": "4%"}, "mean coordination number": {"bar": "missed, with an error in a change of 13% (15% among films), against a bar of 10% and 69% for predicting no change", "least_change_taken_as_resolved": "17%"}}}, "density_g_per_cm3": {"mean": 6.572, "standard_error": 0.044, "cells": 6}, "youngs_modulus_gpa": {"mean": 129.695, "standard_error": 4.389, "cells": 6}, "refractive_index": {"mean": 2.137, "standard_error": 0.012, "cells": 4}, "static_dielectric_constant": {"mean": 14.735, "standard_error": 0.771, "cells": 4}, "mean_coordination": {"mean": 5.703, "standard_error": 0.025, "cells": 6}, "mean_bond_length_angstrom": {"mean": 2.077, "standard_error": 0.002, "cells": 6}, "formation_energy_ev_per_atom": {"mean": -1.751, "standard_error": 0.002, "cells": 6}, "reuss_lower_bound_on_youngs_modulus_gpa": 108.803, "neighbours": {"In": {"O": {"number": 5.85, "median_distance_angstrom": 2.159}}, "O": {"In": {"number": 0.608, "median_distance_angstrom": 2.159}, "Sn": {"number": 2.314, "median_distance_angstrom": 2.063}, "Zn": {"number": 0.218, "median_distance_angstrom": 2.0}}, "Sn": {"O": {"number": 5.824, "median_distance_angstrom": 2.063}}, "Zn": {"O": {"number": 4.421, "median_distance_angstrom": 2.0}}}, "notes_on_the_results": {"remarks": ["1 of the 6 melts showed Bragg peaks at first, and ended amorphous only when cooled again, faster.", "HSE06's highest filled and lowest empty levels at Γ, which may be a defect's, lie 1.99, 2.21, 2.18, 2.38 eV apart in the cells. It puts the six levels on each side of the gap 1.14 eV further apart, on average, than r²SCAN does.", "No Tauc gap is given, since the fitted line ends below the cells' lowest transitions.", "The cells' own indices are 2.141, 2.152, 2.101, 2.155, and those cells' mean density is 6.556 g/cm³."]}, "run_times": ["r²SCAN response to a field in our DFT code, 4 runs (96 to 101 atoms): 27 to 35 s each on one H100."]}